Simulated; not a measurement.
{"material": "NbCo₂ on c-BN(001)", "family": "contacts to nitride semiconductors", "design": {"semiconductor": "c-BN", "face": "(001)", "contact": "NbCo2"}, "name": "NbCo₂ on c-BN(001)", "semiconductor": "c-BN", "semiconductor_face": "(001)", "contact": "NbCo2", "contact_structure": "relaxed from COD 1525052", "contact_space_group": "Fd-3m", "spin": "parallel moments", "terminating_element": null, "segregated_element": null, "method": "Periodic cells of alternating semiconductor and contact, each with two interfaces and its own orientation of the contact, which takes the strain. The learned potential PET-MAD chose each cell's endings and arrangement. Our DFT code then relaxed all but the semiconductor's middle in r²SCAN (PAW, 480 eV). A barrier joins r²SCAN's Fermi level to the bulk's HSE06 band edges through the electrostatic potential in that middle, with spin–orbit coupling in the valence edge. It and the interface energy are means of the cell's two interfaces. The interface energy is against the bulk semiconductor and the strained contact, whose strain energy is the learned potential's, at the chemical potentials given, which are in the middle of any range that is left free, and against the pure element for any added atoms. That with no reservoir has each cell at the potentials that favour it least, of those that the two crystals allow. A relaxation has settled once its forces are under 0.12 eV/Å and the next step promises under 0.03 eV, or once they are under 0.35 eV/Å and two steps have gained under 0.03 eV.", "check_against_measurements": {"summary": "This method failed its comparison with measurements on such contacts. Against published electron barriers of 13 contacts on GaN and AlN, it was 1.16 eV off (root mean square), though studies of n-type and p-type layers differ by more than that among themselves. Within one study, the difference between two contacts was 1.00 eV off, which is worse than the 0.42 eV of predicting none. AlGaN₂, BN, most compounds and interface energies are unchecked. That comparison came before the search was made to favour stoichiometric faces, and a rerun of most of its cases was still worse than predicting none. The calculated gaps of GaN and AlN are 3.15 and 5.61 eV, against a measured 3.43 (Liu et al., MRS Proceedings) and 6.02 (Physical Review B 82, 075208, 2010). So these values are this method's, and aren't known to be a real contact's.", "properties": {}}, "notes": ["every interface is clean and at 0 K; the search lets the outer 3 to 4 Å of each crystal mix, which for a reactive metal can take up most or all of the contact, as that may be only 11 Å thick", "the search is short and can miss the lowest arrangement, and the barriers have no image lowering or band bending", "the k-mesh is shifted to leave out the zone's centre, so states at a band's very edge aren't sampled; a negative barrier means that the Fermi level lies in the band, and its size is rough", "VASP supplied the band edges' small steps from the k-mesh to the true extrema, and the spin–orbit shift", "in choosing the cells, any more or less N than a stoichiometric face has was priced at whichever end of the semiconductor's range of chemical potentials favours it least", "the learned potential has no spin; in r²SCAN the moments were set parallel and no other order was tried, though the real crystal may be antiferromagnetic or nonmagnetic"], "caution": "Some of these results are doubtful; see the notes after them.", "electron_barrier_eV": 3.56, "hole_barrier_eV": 2.22, "hse06_band_gap_eV": 5.78, "interface_energy_J_per_m2": 3.63, "interface_energy_with_no_reservoir_J_per_m2": 3.64, "values_are": "means over the cells", "cells_without_a_result": 0, "barrier_standard_error_eV": 0.26, "barrier_standard_error_is": "from the difference between a cell's two interfaces", "chemical_potentials_against_the_elements_eV": {"B": -1.32, "N": -1.32, "Nb": -0.13, "Co": -0.07}, "cells": [{"contact_face": "(311)", "contact_strains_percent": [6.6, -3.6], "area_angstrom2": 39.2, "formula": "B57Co23N57Nb12", "electron_barrier_eV": 3.49, "hole_barrier_eV": 2.29, "interface_energy_J_per_m2": 4.07, "rough_electron_barriers_at_the_semiconductors_upper_and_lower_faces_from_the_field_in_its_middle_eV": [3.07, 3.92], "k_mesh": [6, 4, 1], "largest_force_eV_per_angstrom": 0.319, "relaxation_settled": false, "thickest_mixed_layer_angstrom": 0.0, "contact_atoms": 35, "contact_atoms_over_3.6_angstrom_from_the_semiconductors": 18, "structure_from_the_learned_potential": {"lattice_angstrom": [[-5.11, 0.0, 0.0], [-2.555, -7.665, 0.0], [1.569, 2.13, 29.031]], "species": ["Nb", "Co", "Co", "Co", "Nb", "Co", "Co", "Co", "Nb", "Nb", "Co", "B", "B", "B", "N", "N", "N", "N", "N", "N", "B", "B", "B", "B", "B", "B", "N", "N", "N", "N", "N", "N", "B", "B", "B", "B", "B", "B", "N", "N", "N", "N", "N", "N", "B", "B", "B", "B", "B", "B", "N", "N", "N", "N", "N", "N", "B", "B", "B", "B", "B", "B", "N", "N", "N", "N", "N", "N", "B", "B", "B", "B", "B", "B", "N", "N", "N", "N", "N", "N", "B", "B", "B", "B", "B", "B", "N", "N", "N", "N", "N", "N", "B", "B", "B", "B", "B", "B", "N", "N", "N", "N", "N", "N", "B", "B", "B", "B", "B", "B", "N", "N", "N", "N", "N", "N", "B", "B", "B", "B", "B", "B", "N", "N", "N", "Co", "Co", "Nb", "Co", "Nb", "Co", "Nb", "Co", "Co", "Co", "Nb", "Co", "Nb", "Co", "Co", "Co", "Nb", "Co", "Nb", "Co", "Co", "Co", "Nb", "Co"], "cartesian_positions_angstrom": [[-3.52, -2.687, -12.284], [-4.828, -0.295, -11.934], [-5.566, -4.004, -11.99], [-2.255, -0.382, -11.936], [-3.626, -5.632, -11.754], [-0.863, -2.065, -10.769], [-2.141, -4.029, -10.591], [-3.644, -7.45, -10.001], [-6.213, -6.16, -9.964], [-3.675, -1.324, -9.755], [-4.388, -3.779, -9.592], [-3.671, -5.622, -9.437], [-1.207, -1.382, -8.863], [-6.286, -3.819, -8.856], [-6.352, -7.608, -8.191], [-3.896, -2.554, -8.122], [-3.843, -5.078, -8.121], [-1.24, -0.131, -8.102], [-6.392, -5.054, -8.068], [-1.31, -2.582, -8.037], [-5.108, -7.652, -7.278], [-7.62, -7.646, -7.277], [-5.107, -5.124, -7.222], [-2.56, -5.093, -7.227], [-2.615, -2.574, -7.203], [-5.089, -2.554, -7.172], [-2.555, -6.384, -6.334], [-2.575, -1.274, -6.321], [-5.097, -6.398, -6.328], [-5.095, -1.269, -6.308], [-5.112, -3.84, -6.292], [-2.57, -3.835, -6.296], [-3.828, -6.397, -5.434], [-6.383, -6.391, -5.429], [-1.279, -1.271, -5.433], [-3.833, -1.272, -5.409], [-1.281, -3.835, -5.408], [-3.836, -3.838, -5.396], [-6.388, -5.11, -4.513], [-6.383, -7.662, -4.515], [-1.281, -2.553, -4.519], [-3.838, -7.667, -4.522], [-3.832, -5.125, -4.514], [-3.831, -2.554, -4.499], [-5.105, -5.119, -3.612], [-5.111, -2.549, -3.611], [-2.558, -5.118, -3.611], [-2.554, -2.549, -3.609], [-2.557, 0.004, -3.612], [0.003, 0.002, -3.616], [-5.11, -3.832, -2.71], [-5.11, -1.278, -2.71], [-2.555, -3.832, -2.71], [-2.555, -1.278, -2.71], [-5.11, -6.387, -2.71], [-2.555, -6.387, -2.71], [-3.832, -6.387, -1.807], [-3.832, -3.832, -1.807], [-6.387, -6.387, -1.807], [-1.278, -3.832, -1.807], [-1.278, -1.278, -1.807], [-3.832, -1.278, -1.807], [-3.832, -5.11, -0.903], [-3.832, -2.555, -0.903], [-6.387, -5.11, -0.903], [-1.278, -2.555, -0.903], [-1.278, 0.0, -0.903], [-3.832, 0.0, -0.903], [0.0, 0.0, 0.0], [-2.555, -5.11, 0.0], [-2.555, 0.0, 0.0], [-5.11, -5.11, 0.0], [-5.11, -2.555, 0.0], [-2.555, -2.555, 0.0], [-2.555, -6.387, 0.903], [-2.555, -3.832, 0.903], [-5.11, -6.387, 0.903], [-5.11, -3.832, 0.903], [-5.11, -1.278, 0.903], [-2.555, -1.278, 0.903], [-3.832, -1.278, 1.807], [-6.387, -6.387, 1.807], [-1.278, -1.278, 1.807], [-3.832, -6.387, 1.807], [-3.832, -3.832, 1.807], [-1.278, -3.832, 1.807], [-3.832, 0.0, 2.71], [-6.387, -5.11, 2.71], [-1.278, 0.0, 2.71], [-3.832, -5.11, 2.71], [-3.832, -2.555, 2.71], [-1.278, -2.555, 2.71], [-2.553, -2.557, 3.607], [-2.553, 0.005, 3.6], [-5.111, -2.544, 3.599], [-0.0, 0.005, 3.606], [-2.556, -5.113, 3.608], [-5.108, -5.114, 3.597], [-5.116, -1.267, 4.498], [-5.108, -3.833, 4.49], [-2.553, -1.274, 4.501], [-5.106, -6.383, 4.512], [-2.557, -3.841, 4.514], [-2.56, -6.386, 4.526], [-3.837, -1.271, 5.378], [-6.373, -3.835, 5.388], [-3.848, -3.842, 5.396], [-1.275, -1.268, 5.398], [-6.374, -6.383, 5.416], [-3.845, -6.391, 5.423], [-3.852, -2.54, 6.265], [-1.268, -2.569, 6.282], [-3.82, -0.022, 6.299], [-3.836, -7.659, 6.335], [-6.36, -5.078, 6.337], [-3.848, -5.128, 6.35], [-2.583, -2.625, 7.069], [-2.562, -0.047, 7.195], [-2.548, -5.108, 7.205], [-5.101, -2.496, 7.214], [-7.632, -7.655, 7.246], [-5.098, -5.01, 7.289], [-2.72, -3.738, 8.062], [-2.376, -6.36, 8.098], [-5.207, -1.27, 8.099], [-5.671, -6.805, 8.969], [-4.536, -3.749, 8.952], [-1.991, -1.75, 9.066], [-3.397, -7.016, 9.532], [-1.859, -4.766, 9.617], [-4.417, -1.304, 9.836], [-4.424, -5.516, 11.04], [-5.711, -3.046, 11.033], [-3.261, -3.013, 11.161], [-6.887, -7.034, 11.213], [-2.108, -0.675, 11.549], [-1.969, -4.812, 12.108], [-4.618, -1.308, 12.84], [-3.201, -6.578, 13.127], [-1.698, -2.738, 13.137], [-5.78, -6.49, 13.213], [-4.455, -4.066, 13.488], [-1.986, -0.61, 14.177], [-1.903, -4.832, 14.774], [-3.182, -2.493, 14.969], [-4.437, -6.078, 15.101], [-5.69, -2.277, 15.235], [-7.038, -7.593, 15.413], [-4.553, -4.05, 16.283]]}, "structure_relaxed_in_r2scan": {"lattice_angstrom": [[-5.11, 0.0, 0.0], [-2.555, -7.665, 0.0], [1.432, 2.159, 29.419]], "species": ["Nb", "Co", "Co", "Co", "Nb", "Co", "Co", "Co", "Nb", "Nb", "Co", "B", "B", "B", "N", "N", "N", "N", "N", "N", "B", "B", "B", "B", "B", "B", "N", "N", "N", "N", "N", "N", "B", "B", "B", "B", "B", "B", "N", "N", "N", "N", "N", "N", "B", "B", "B", "B", "B", "B", "N", "N", "N", "N", "N", "N", "B", "B", "B", "B", "B", "B", "N", "N", "N", "N", "N", "N", "B", "B", "B", "B", "B", "B", "N", "N", "N", "N", "N", "N", "B", "B", "B", "B", "B", "B", "N", "N", "N", "N", "N", "N", "B", "B", "B", "B", "B", "B", "N", "N", "N", "N", "N", "N", "B", "B", "B", "B", "B", "B", "N", "N", "N", "N", "N", "N", "B", "B", "B", "B", "B", "B", "N", "N", "N", "Co", "Co", "Nb", "Co", "Nb", "Co", "Nb", "Co", "Co", "Co", "Nb", "Co", "Nb", "Co", "Co", "Co", "Nb", "Co", "Nb", "Co", "Co", "Co", "Nb", "Co"], "cartesian_positions_angstrom": [[-3.558, -2.733, -12.336], [-4.769, -0.27, -11.927], [-5.674, -4.113, -12.114], [-2.215, -0.362, -12.057], [-3.588, -5.641, -11.723], [-0.871, -2.038, -10.922], [-2.101, -3.96, -10.603], [-3.732, -7.483, -9.999], [-6.154, -6.194, -9.852], [-3.659, -1.35, -9.775], [-4.327, -3.813, -9.656], [-3.659, -5.651, -9.431], [-1.19, -1.352, -8.853], [-6.239, -3.832, -8.868], [-6.347, -7.605, -8.192], [-3.904, -2.556, -8.135], [-3.845, -5.1, -8.127], [-1.236, -0.128, -8.081], [-6.386, -5.042, -8.064], [-1.311, -2.582, -8.068], [-5.109, -7.659, -7.265], [-7.608, -7.643, -7.269], [-5.105, -5.125, -7.216], [-2.558, -5.088, -7.231], [-2.623, -2.574, -7.22], [-5.092, -2.556, -7.183], [-2.548, -6.378, -6.336], [-2.572, -1.281, -6.33], [-5.099, -6.393, -6.325], [-5.091, -1.27, -6.314], [-5.104, -3.84, -6.296], [-2.573, -3.832, -6.305], [-3.825, -6.397, -5.428], [-6.382, -6.391, -5.427], [-1.276, -1.275, -5.43], [-3.829, -1.273, -5.417], [-1.281, -3.833, -5.412], [-3.834, -3.828, -5.4], [-6.386, -5.115, -4.515], [-6.384, -7.665, -4.513], [-1.275, -2.552, -4.517], [-3.83, -7.669, -4.518], [-3.829, -5.113, -4.518], [-3.829, -2.547, -4.502], [-5.106, -5.113, -3.616], [-5.109, -2.553, -3.613], [-2.555, -5.113, -3.616], [-2.551, -2.553, -3.613], [-2.552, 0.002, -3.616], [0.003, 0.0, -3.616], [-5.11, -3.832, -2.71], [-5.11, -1.278, -2.71], [-2.555, -3.832, -2.71], [-2.555, -1.278, -2.71], [-5.11, -6.387, -2.71], [-2.555, -6.387, -2.71], [-3.832, -6.387, -1.807], [-3.832, -3.832, -1.807], [-6.387, -6.387, -1.807], [-1.278, -3.832, -1.807], [-1.278, -1.278, -1.807], [-3.832, -1.278, -1.807], [-3.832, -5.11, -0.903], [-3.832, -2.555, -0.903], [-6.387, -5.11, -0.903], [-1.278, -2.555, -0.903], [-1.278, 0.0, -0.903], [-3.832, 0.0, -0.903], [0.0, 0.0, 0.0], [-2.555, -5.11, 0.0], [-2.555, 0.0, 0.0], [-5.11, -5.11, 0.0], [-5.11, -2.555, 0.0], [-2.555, -2.555, 0.0], [-2.555, -6.387, 0.903], [-2.555, -3.832, 0.903], [-5.11, -6.387, 0.903], [-5.11, -3.832, 0.903], [-5.11, -1.278, 0.903], [-2.555, -1.278, 0.903], [-3.832, -1.278, 1.807], [-6.387, -6.387, 1.807], [-1.278, -1.278, 1.807], [-3.832, -6.387, 1.807], [-3.832, -3.832, 1.807], [-1.278, -3.832, 1.807], [-3.832, 0.0, 2.71], [-6.387, -5.11, 2.71], [-1.278, 0.0, 2.71], [-3.832, -5.11, 2.71], [-3.832, -2.555, 2.71], [-1.278, -2.555, 2.71], [-2.554, -2.553, 3.606], [-2.554, 0.004, 3.612], [-5.111, -2.545, 3.6], [-0.001, 0.01, 3.615], [-2.555, -5.112, 3.617], [-5.109, -5.12, 3.608], [-5.114, -1.263, 4.503], [-5.108, -3.837, 4.485], [-2.556, -1.272, 4.505], [-5.108, -6.39, 4.534], [-2.558, -3.838, 4.512], [-2.556, -6.383, 4.549], [-3.844, -1.263, 5.391], [-6.376, -3.822, 5.38], [-3.846, -3.822, 5.39], [-1.272, -1.272, 5.405], [-6.366, -6.387, 5.454], [-3.85, -6.393, 5.459], [-3.862, -2.534, 6.258], [-1.28, -2.571, 6.272], [-3.815, -0.027, 6.347], [-3.841, -7.674, 6.362], [-6.362, -5.062, 6.345], [-3.845, -5.096, 6.355], [-2.594, -2.559, 7.08], [-2.555, -0.229, 7.242], [-2.543, -5.085, 7.226], [-5.122, -2.523, 7.202], [-7.64, -7.678, 7.282], [-5.102, -4.838, 7.218], [-2.701, -3.699, 8.088], [-2.387, -6.34, 8.112], [-5.231, -1.325, 8.138], [-5.724, -6.972, 9.155], [-4.601, -3.838, 8.956], [-1.995, -1.784, 9.125], [-3.469, -6.945, 9.532], [-1.972, -4.771, 9.674], [-4.572, -1.323, 10.088], [-4.569, -5.455, 11.176], [-5.792, -3.064, 11.249], [-3.342, -3.068, 11.257], [-7.113, -6.958, 11.361], [-2.125, -0.65, 11.63], [-2.004, -4.804, 12.351], [-4.645, -1.335, 12.993], [-3.294, -6.529, 13.368], [-1.979, -2.716, 13.301], [-5.86, -6.555, 13.369], [-4.497, -4.068, 13.709], [-2.013, -0.601, 14.358], [-1.966, -4.793, 15.061], [-3.243, -2.372, 15.274], [-4.61, -6.158, 15.381], [-5.837, -2.333, 15.415], [-7.191, -7.596, 15.677], [-4.64, -4.072, 16.473]]}}, {"contact_face": "(100)", "contact_strains_percent": [6.6, 6.6], "area_angstrom2": 26.1, "formula": "B40Co15N40Nb8", "electron_barrier_eV": 3.63, "hole_barrier_eV": 2.15, "interface_energy_J_per_m2": 3.19, "rough_electron_barriers_at_the_semiconductors_upper_and_lower_faces_from_the_field_in_its_middle_eV": [3.95, 3.32], "k_mesh": [6, 6, 1], "largest_force_eV_per_angstrom": 0.251, "relaxation_settled": true, "thickest_mixed_layer_angstrom": 0.0, "contact_atoms": 23, "contact_atoms_over_3.6_angstrom_from_the_semiconductors": 14, "structure_from_the_learned_potential": {"lattice_angstrom": [[5.11, 0.0, 0.0], [0.0, 5.11, 0.0], [1.382, -2.382, 30.157]], "species": ["Nb", "Co", "Co", "Nb", "Co", "Co", "Nb", "B", "B", "N", "N", "N", "N", "B", "B", "B", "B", "N", "N", "N", "N", "B", "B", "B", "B", "N", "N", "N", "N", "B", "B", "B", "B", "N", "N", "N", "N", "B", "B", "B", "B", "N", "N", "N", "N", "B", "B", "B", "B", "N", "N", "N", "N", "B", "B", "B", "B", "N", "N", "N", "N", "B", "B", "B", "B", "N", "N", "N", "N", "B", "B", "B", "B", "N", "N", "N", "N", "B", "B", "B", "B", "N", "N", "N", "N", "B", "B", "Co", "Nb", "Co", "Co", "Nb", "Co", "Co", "Nb", "Co", "Co", "Nb", "Co", "Co", "Nb", "Co", "Co"], "cartesian_positions_angstrom": [[2.471, 3.567, -12.45], [3.844, 1.268, -11.693], [1.297, 1.294, -11.637], [5.06, 3.707, -11.076], [2.558, 4.736, -10.4], [2.62, 2.309, -9.913], [0.004, 1.079, -9.39], [1.21, 3.902, -8.963], [3.899, 3.907, -8.945], [1.261, 2.597, -8.182], [3.847, 2.602, -8.172], [1.252, 5.069, -8.043], [3.848, 5.075, -8.038], [2.554, 2.548, -7.256], [0.002, 2.551, -7.226], [2.55, 0.034, -7.213], [-0.003, 5.081, -7.128], [2.553, 1.297, -6.32], [2.557, 3.824, -6.312], [5.115, 1.284, -6.295], [-0.002, 3.798, -6.279], [1.289, 3.815, -5.398], [1.286, 1.29, -5.402], [3.823, 3.819, -5.398], [3.829, 1.286, -5.406], [1.283, -0.001, -4.514], [3.83, 5.107, -4.51], [3.828, 2.552, -4.498], [1.284, 2.55, -4.494], [2.557, 2.554, -3.602], [2.556, 0.002, -3.607], [5.113, 2.556, -3.606], [5.113, 0.001, -3.612], [2.555, 3.832, -2.71], [2.555, 1.278, -2.71], [5.11, 3.832, -2.71], [5.11, 1.278, -2.71], [3.832, 1.278, -1.807], [3.832, 3.832, -1.807], [1.278, 1.278, -1.807], [1.278, 3.832, -1.807], [3.832, 2.555, -0.903], [3.832, 5.11, -0.903], [1.278, 2.555, -0.903], [1.278, 5.11, -0.903], [0.0, 0.0, 0.0], [0.0, 2.555, 0.0], [2.555, 0.0, 0.0], [2.555, 2.555, 0.0], [0.0, 1.278, 0.903], [0.0, 3.832, 0.903], [2.555, 1.278, 0.903], [2.555, 3.832, 0.903], [1.278, 3.832, 1.807], [1.278, 1.278, 1.807], [3.832, 3.832, 1.807], [3.832, 1.278, 1.807], [1.278, 5.11, 2.71], [1.278, 2.555, 2.71], [3.832, 5.11, 2.71], [3.832, 2.555, 2.71], [2.558, 2.557, 3.617], [2.558, 0.001, 3.615], [-0.002, 2.552, 3.616], [-0.001, -0.0, 3.613], [2.55, 3.834, 4.514], [5.107, 1.275, 4.511], [0.0, 3.831, 4.51], [2.561, 1.278, 4.515], [1.274, 3.827, 5.416], [1.276, 1.281, 5.416], [3.833, 3.835, 5.424], [3.839, 1.284, 5.424], [1.272, 5.102, 6.299], [1.275, 2.558, 6.306], [3.834, 0.007, 6.323], [3.837, 2.558, 6.324], [2.55, 5.107, 7.214], [0.003, 5.113, 7.235], [2.561, 2.56, 7.221], [5.108, 2.558, 7.24], [2.472, 1.278, 8.072], [2.533, 3.834, 8.108], [0.045, 1.282, 8.127], [0.05, 3.835, 8.132], [1.283, 1.287, 8.975], [1.308, 3.839, 8.978], [3.759, 1.138, 9.415], [3.864, 3.961, 9.844], [1.457, 0.067, 10.623], [1.514, 2.601, 10.654], [3.798, 1.432, 11.75], [0.16, 3.918, 12.229], [2.665, 3.954, 12.326], [1.238, 1.288, 13.071], [4.018, 2.612, 13.842], [4.037, -0.035, 13.96], [1.431, 3.847, 14.546], [2.479, 1.372, 15.188], [-0.045, 1.382, 15.57], [3.99, 3.777, 16.179], [1.452, -0.074, 16.75], [1.485, 2.571, 16.979]]}, "structure_relaxed_in_r2scan": {"lattice_angstrom": [[5.11, 0.0, 0.0], [0.0, 5.11, 0.0], [1.336, -2.369, 30.585]], "species": ["Nb", "Co", "Co", "Nb", "Co", "Co", "Nb", "B", "B", "N", "N", "N", "N", "B", "B", "B", "B", "N", "N", "N", "N", "B", "B", "B", "B", "N", "N", "N", "N", "B", "B", "B", "B", "N", "N", "N", "N", "B", "B", "B", "B", "N", "N", "N", "N", "B", "B", "B", "B", "N", "N", "N", "N", "B", "B", "B", "B", "N", "N", "N", "N", "B", "B", "B", "B", "N", "N", "N", "N", "B", "B", "B", "B", "N", "N", "N", "N", "B", "B", "B", "B", "N", "N", "N", "N", "B", "B", "Co", "Nb", "Co", "Co", "Nb", "Co", "Co", "Nb", "Co", "Co", "Nb", "Co", "Co", "Nb", "Co", "Co"], "cartesian_positions_angstrom": [[2.544, 3.693, -12.572], [3.842, 1.218, -11.787], [1.292, 1.216, -11.802], [5.101, 3.807, -11.107], [2.552, 4.912, -10.311], [2.544, 2.478, -10.089], [-0.005, 1.182, -9.407], [1.112, 3.869, -8.962], [3.995, 3.868, -8.96], [1.258, 2.596, -8.162], [3.85, 2.595, -8.159], [1.254, 5.077, -8.098], [3.854, 5.077, -8.095], [2.554, 2.549, -7.271], [-0.0, 2.562, -7.209], [2.554, 0.024, -7.251], [0.0, 5.092, -7.16], [2.561, 1.289, -6.344], [2.559, 3.83, -6.329], [5.107, 1.283, -6.309], [0.001, 3.82, -6.288], [1.288, 3.829, -5.412], [1.287, 1.282, -5.424], [3.826, 3.828, -5.408], [3.825, 1.282, -5.412], [1.284, 0.004, -4.52], [3.829, 5.111, -4.512], [3.828, 2.554, -4.507], [1.285, 2.551, -4.516], [2.554, 2.553, -3.606], [2.554, 0.001, -3.609], [5.114, 2.555, -3.611], [5.114, 0.001, -3.613], [2.555, 3.832, -2.71], [2.555, 1.278, -2.71], [5.11, 3.832, -2.71], [5.11, 1.278, -2.71], [3.832, 1.278, -1.807], [3.832, 3.832, -1.807], [1.278, 1.278, -1.807], [1.278, 3.832, -1.807], [3.832, 2.555, -0.903], [3.832, 5.11, -0.903], [1.278, 2.555, -0.903], [1.278, 5.11, -0.903], [0.0, 0.0, 0.0], [0.0, 2.555, 0.0], [2.555, 0.0, 0.0], [2.555, 2.555, 0.0], [0.0, 1.278, 0.903], [0.0, 3.832, 0.903], [2.555, 1.278, 0.903], [2.555, 3.832, 0.903], [1.278, 3.832, 1.807], [1.278, 1.278, 1.807], [3.832, 3.832, 1.807], [3.832, 1.278, 1.807], [1.278, 5.11, 2.71], [1.278, 2.555, 2.71], [3.832, 5.11, 2.71], [3.832, 2.555, 2.71], [2.557, 2.555, 3.614], [2.556, 0.0, 3.615], [-0.002, 2.553, 3.613], [-0.001, -0.001, 3.613], [2.556, 3.832, 4.514], [5.109, 1.276, 4.514], [-0.003, 3.83, 4.511], [2.558, 1.278, 4.516], [1.274, 3.83, 5.413], [1.277, 1.277, 5.415], [3.834, 3.833, 5.421], [3.835, 1.279, 5.424], [1.276, 5.106, 6.303], [1.276, 2.555, 6.311], [3.834, -0.002, 6.328], [3.834, 2.56, 6.328], [2.552, 5.104, 7.216], [0.004, 5.105, 7.227], [2.56, 2.561, 7.225], [5.105, 2.559, 7.236], [2.494, 1.281, 8.088], [2.521, 3.833, 8.116], [0.048, 1.279, 8.118], [0.046, 3.832, 8.13], [1.285, 1.282, 8.965], [1.292, 3.838, 8.978], [3.797, 1.103, 9.421], [3.84, 3.985, 9.825], [1.347, 0.123, 10.656], [1.36, 2.625, 10.702], [3.87, 1.541, 11.773], [0.09, 3.962, 12.359], [2.613, 3.972, 12.363], [1.305, 1.346, 13.186], [3.891, 2.719, 14.04], [3.894, 0.103, 13.998], [1.372, 3.942, 14.735], [2.621, 1.387, 15.584], [0.057, 1.392, 15.588], [3.918, 3.914, 16.416], [1.336, 0.088, 17.136], [1.343, 2.685, 17.143]]}}], "notes_on_the_results": {"notes": ["the relaxation of cell 1 stopped before it had settled, so those values aren't a fully relaxed interface's"]}, "run_times": ["structure search with the learned potential PET-MAD, 2 runs (103 to 149 atoms): 521 to 819 s each on 16 vCPUs (AMD EPYC, Intel Xeon).", "r²SCAN relaxation in our DFT code, 2 runs (103 to 149 atoms): 1,200 to 1,673 s each on 16 vCPUs (Intel Xeon).", "r²SCAN single point in our DFT code (149 atoms): 3,820 s on 16 vCPUs (Intel Xeon).", "r²SCAN single point in our DFT code (103 atoms): 221 s on 16 vCPUs (Intel Xeon)."]}